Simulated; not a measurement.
{"formula": "BaCdP2O7", "space_group": "P-1", "property": "band gap", "method": {"name": "HSE06, without phonons or spin–orbit coupling, but for the values that name the coupling", "program": "dft"}, "notes": ["HSE06's band edges were sought on its k-mesh, at points where the ground state's bands lie at or near their edges, and where its own levels pointed to a narrower gap. So a place that symmetry doesn't fix is usually taken from those bands, and is only rough.", "Coordinates of k are in the reciprocal axes of the conventional cell."], "values": {"band_gap_eV": 5.71, "gap_type": "indirect", "valence_top_at": "near k = (0.1, −0.4, 0.07)", "conduction_bottom_at": "Γ", "least_direct_gap_eV": 5.79, "least_direct_gap_at": "Γ", "band_gap_with_spin_orbit_eV": 5.71}, "structure": {"cell": {"a": 5.667, "b": 7.049, "c": 7.655, "alpha": 78.61, "beta": 89.62, "gamma": 86.54}, "sites": [["Ba", "2i", 0.2352, 0.2356, 0.4365], ["Cd", "2i", 0.2116, 0.3471, 0.9008], ["P", "2i", 0.2797, 0.8337, 0.9052], ["P", "2i", 0.2811, 0.7315, 0.2991], ["O", "2i", 0.0657, 0.6082, 0.3141], ["O", "2i", 0.0893, 0.689, 0.892], ["O", "2i", 0.2308, 0.0313, 0.7904], ["O", "2i", 0.2674, 0.8735, 0.1068], ["O", "2i", 0.2739, 0.8584, 0.4371], ["O", "2i", 0.4755, 0.26, 0.1183], ["O", "2i", 0.4913, 0.3972, 0.6906]], "relaxed_in": "r²SCAN", "starting_structure": "a measured one from the Crystallography Open Database"}, "ground_state": {"method": "r²SCAN", "program": "dft", "energy_above_hull_meV_per_atom": 0, "band_gap_eV": 4.53, "magnetic_order": "none"}, "notes_on_the_results": {"notes": ["Spin–orbit coupling doesn't change the gap in r²SCAN on this structure, and so is taken not to change HSE06's."], "on_the_method": {"known_error": "In our tests on crystals other than halides to which it gave 4 to 6 eV, HSE06 missed 14 measured band gaps by 0.4 eV on average, nearly always too narrow, and 28 edges of absorption by as much, either way."}}, "run_times": {"this_property": ["HSE06 single point with band energies (22 atoms, 18 k-points, bands at 7 k-points): 29 s on 16 vCPUs (AMD EPYC).", "r²SCAN+SOC single point with band energies (22 atoms, 36 k-points, with a search for the band edges over many further k-points): 26 s on 16 vCPUs (AMD EPYC).", "Together these used 15 vCPU-minutes.", "Of these, the runs added for a study of the band edges with spin–orbit coupling (methods run: r²SCAN+SOC) used 6.9 vCPU-minutes.", "A calculation may also rest on runs that weren't added for it."]}}